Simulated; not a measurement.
{"formula": "K2CeAs2O6", "space_group": "P-3m1", "property": "spin–orbit splittings at the band edges", "method": {"name": "r²SCAN with spin–orbit coupling", "program": "dft", "known_error": "In our tests on 11 semiconductors with no atom heavier than tellurium, r²SCAN's split-off energies were typically 5% under the measured ones (in Carrier and Wei, arXiv:cond-mat/0403409), while its gaps are usually too narrow, and its spin splittings have had only one test against measurement (Sakano et al., arXiv:1205.3005)."}, "notes": ["The bands, and so the gap, were made self-consistent with spin–orbit coupling, with no atom moved.", "The crystal has an inversion, which with time reversal keeps every level twofold, so no band's spins are split.", "The remaining notes are on the crystal's structure and ground state.", "The gap in r²SCAN is typically 20 to 30% too narrow, by our tests."], "caution": "Some of these results are doubtful; see the notes after them.", "values": {"r²SCAN_gap_without_the_coupling_eV": 1.73, "r²SCAN_gap_with_the_coupling_eV": 1.65, "valence_top_at": "L", "conduction_bottom_at": "L", "valence_spin_splitting_meV": 0, "valence_spin_splitting_coefficient_α_eV_Å": 0, "conduction_spin_splitting_meV": 0, "conduction_spin_splitting_coefficient_α_eV_Å": 0}, "structure": {"cell": {"a": 5.938, "c": 6.94}, "sites": [["K", "2d", "1/3", "2/3", 0.184], ["Ce", "1a", 0, 0, 0], ["As", "2d", "1/3", "2/3", 0.7027], ["O", "6i", 0.1826, 0.8174, 0.8238]], "relaxed_in": "r²SCAN", "starting_structure": "a calculated one from the Alexandria database"}, "ground_state": {"method": "r²SCAN", "program": "dft", "energy_above_hull_meV_per_atom": 34, "magnetic_order": "none"}, "notes_on_the_results": {"notes": ["Without the coupling, the conduction edge at A has three levels within 210 meV. With it, the second pair of levels there lies 261 meV higher than the first, and the third 338 meV higher. The closest fit to one threefold level has a split-off energy of 224 meV. That doesn't count as a value, since they may be unrelated f levels of Ce.", "Without the coupling, the valence edge isn't a threefold level that lies clear of the other bands, so it gets no split-off energy.", "The remaining notes are on the crystal's structure and ground state.", "The crystal's relaxation began in space group C2/m with 11 atoms in the primitive cell, and ended within 0.03 Å of the higher symmetry of space group P-3m1."]}, "run_times": {"this_property": ["r²SCAN+SOC single point with band energies (11 atoms, 48 k-points, with a search for the band edges over many further k-points): 10 s on 16 vCPUs (Intel Xeon)."]}}